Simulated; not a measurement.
{"formula": "LaInGeS4", "space_group": "P2_1", "property": "Seebeck coefficient against doping and temperature", "of": {"carriers": "holes"}, "method": {"name": "Boltzmann equation at a constant relaxation time, on r²SCAN's bands with spin–orbit coupling and without rVV10", "program": "The DFT code and BoltzTraP2 26.3.1", "known_error": "In our only tests with gaps over 1 eV in r²SCAN, on three oxides and TiCoSb, whose gaps reach 2.2 eV, it fell short of all 14 measured coefficients, typically by a third. Our checks add no k-points between the lines that a note describes, so a value can occasionally be off by several times what they show, above all where many bands cross near an edge, as in a supercell."}, "notes": ["Each mass is that of one parabolic band with as many holes and the same conductivity or Seebeck coefficient.", "The values without an axis are for grains of all orientations side by side. In so low a symmetry the axes are the conductivity's principal ones, which are found anew at each doping and temperature.", "While one sign of carrier conducts, the coefficient depends on how the relaxation time changes with energy, and not on its length. The second set of values has scattering in proportion to the density of states, which in doped crystals missed measurements by more, nearly always falling short, and sometimes had the wrong sign.", "The highest power factor is sought among the dopings of 10¹⁷ to 10²¹ per cm³ that give the coefficient the carriers' own sign, and leave the Fermi level within 0.5 eV of the gap.", "Doping only moves the Fermi level in the static crystal's bands, which is crude at 10²¹ per cm³. Phonon drag and polarons are left out, and whether the crystal can be so doped or so heated isn't calculated.", "The remaining notes are on the crystal's structure and ground state.", "The gap in r²SCAN+rVV10 is typically 20 to 30% too narrow, by our tests."], "caution": "The crystal's structure or ground state is in some doubt; see the notes after the results.", "structure": {"cell": {"a": 6.658, "b": 6.712, "c": 8.517, "beta": 107.42}, "sites": [["La", "2a", 0.2355, 0, 0.0554], ["In", "2a", 0.2801, 0.0933, 0.5676], ["Ge", "2a", 0.2111, 0.5316, 0.8064], ["S", "2a", 0.0244, 0.2744, 0.2364], ["S", "2a", 0.0147, 0.2599, 0.7778], ["S", "2a", 0.4046, 0.5675, 0.0688], ["S", "2a", 0.4103, 0.5181, 0.6423]], "relaxed_in": "r²SCAN+rVV10", "starting_structure": "a calculated one from the Open Quantum Materials Database"}, "values": {"net_doping_per_cm3": [1e+18, 1e+19, 1e+20, 1e+21], "seebeck_coefficient_microvolt_per_K": {"300 K": [542, 346, 162, 37], "600 K": [628, 430, 236, 75], "900 K": [676, 478, 282, 105]}, "seebeck_coefficient_with_scattering_by_density_of_states_microvolt_per_K": {"300 K": [488, 293, 122, 8], "600 K": [578, 381, 190, 26], "900 K": [625, 427, 231, 50]}, "seebeck_coefficient_by_axis_microvolt_per_K": {"best conducting": {"300 K": [545, 348, 164, 35], "600 K": [626, 428, 234, 68], "900 K": [670, 472, 275, 94]}, "second": {"300 K": [545, 348, 164, 32], "600 K": [628, 430, 235, 64], "900 K": [671, 473, 276, 91]}, "third": {"300 K": [528, 332, 152, 55], "600 K": [632, 435, 245, 112], "900 K": [703, 506, 312, 151]}}, "conductivity_over_relaxation_time_1e18_per_ohm_m_s": {"300 K": [0.035, 0.35, 3.3, 25], "600 K": [0.031, 0.31, 3.0, 23], "900 K": [0.027, 0.27, 2.6, 20]}, "conductivity_over_relaxation_time_by_axis_1e18_per_ohm_m_s": {"best conducting": {"300 K": [0.061, 0.61, 6.0, 44], "600 K": [0.055, 0.55, 5.3, 40], "900 K": [0.047, 0.47, 4.5, 34]}, "second": {"300 K": [0.027, 0.27, 2.6, 19], "600 K": [0.024, 0.24, 2.3, 17], "900 K": [0.021, 0.21, 2.0, 15]}, "third": {"300 K": [0.016, 0.16, 1.5, 12], "600 K": [0.014, 0.14, 1.3, 12], "900 K": [0.013, 0.13, 1.3, 12]}}, "undoped_seebeck_coefficient_microvolt_per_K": {"900 K": 145}, "undoped_seebeck_coefficient_with_scattering_by_density_of_states_microvolt_per_K": {"900 K": 271}, "undoped_seebeck_coefficient_by_axis_microvolt_per_K": {"best conducting": {"900 K": 571}, "second": {"900 K": -466}, "third": {"900 K": 139}}, "undoped_conductivity_over_relaxation_time_1e18_per_ohm_m_s": {"900 K": 0.0002}, "undoped_conductivity_over_relaxation_time_by_axis_1e18_per_ohm_m_s": {"best conducting": {"900 K": 0.00026}, "second": {"900 K": 0.00018}, "third": {"900 K": 0.00015}}, "undoped_carriers_of_each_sign_per_cm3": {"900 K": 4200000000000000.0}, "fermi_level_below_the_valence_band_top_eV": {"300 K": [-0.1, -0.04, 0.04, 0.22], "600 K": [-0.25, -0.13, 0.0, 0.21], "900 K": [-0.43, -0.25, -0.07, 0.18]}, "conductivity_mass_in_electron_masses": {"300 K": [0.81, 0.81, 0.84, 1.1], "600 K": [0.91, 0.91, 0.94, 1.2], "900 K": [1.1, 1.1, 1.1, 1.4]}, "seebeck_mass_in_electron_masses": {"300 K": [1.5, 1.5, 1.5, 1.2], "600 K": [1.4, 1.4, 1.4, 1.3], "900 K": [1.4, 1.4, 1.4, 1.3]}, "highest_power_factor_over_relaxation_time_1e10_W_per_m_K2_s": {"300 K": 8.9, "600 K": 19, "900 K": 28}, "doping_at_that_power_factor_per_cm3": {"300 K": 1e+20, "600 K": 3e+20, "900 K": 4e+20}, "seebeck_coefficient_at_that_power_factor_microvolt_per_K": {"300 K": 149, "600 K": 161, "900 K": 170}, "gap_of_these_bands_eV": 1.73}, "ground_state": {"method": "r²SCAN+rVV10", "program": "dft", "energy_above_hull_meV_per_atom": 126, "magnetic_order": "none"}, "notes_on_the_results": {"notes": ["The bands have a gap of 1.73 eV, against a gap of 1.74 eV without spin–orbit coupling. r²SCAN puts empty f bands too low and filled ones too high, so these results would be unreliable if the narrow f bands of La lay near a band edge, which this calculation doesn't tell.", "Within 0.3 eV of their top, the valence bands have maxima at a point near k = (0, 0.32, 0.5) (2 valleys) and at the zone-boundary point k = (0, 0.5, 0.5) (one valley, in one spin–orbit branch, 0.12 eV lower). Here k is in the reciprocal axes of the conventional cell. Valleys with a barrier of under 15 meV between them count as one. Where the coupling parts the spins, a valley that is named for a point may lie beside it. Where two bands cross, the interpolation can make the crossing look like a valley.", "The sums count the calculated bands' states within 1.2 eV of the band edges, with BoltzTraP2's limit on the Fermi function's argument (fd._FD_XMAX) set to 60. For the second set, our script finds the mean squared velocity at each energy in bins of 0.005 meV, on up to eight randomly shifted k-meshes.", "BoltzTraP2 interpolated the bands from 3,577 k-points that symmetry leaves distinct, and misses further points near the edges by about 1 meV. The crystal's lattice planes lie up to 8.1 Å apart, so each k-point near a band edge was put on a line of 16 across the zone, at right angles to those planes. As a check, the sums were repeated with lines of half as many, and with a Fourier series that is smoother from one line to the next, each time with other random shifts. That changes the given tables of Seebeck coefficients and conductivities by 3% or less, with a coefficient's size taken as at least 86 μV/K and at most 500.", "The undoped values hang on the gap, and the coefficient above all on the assumption that electrons and holes have the same relaxation time. At 900 K they hold only for a perfect crystal, since a real one's defects can outnumber so few carriers. At 300 and 600 K so few carriers cross the gap that they aren't given.", "The remaining notes are on the crystal's structure and ground state.", "The crystal's relaxation moved far from the starting structure."]}, "run_times": {"this_property": ["r²SCAN single point (14 atoms, 24 k-points): 12 s on 4 vCPUs (AMD EPYC).", "r²SCAN single point (14 atoms, 120 k-points): 12 s on 16 vCPUs (AMD EPYC).", "r²SCAN single point with band energies, 2 runs (14 atoms, 24 k-points): 17 s (bands at 74 k-points) and 19 s (bands at 85 k-points) on 16 vCPUs (AMD EPYC).", "r²SCAN+SOC single point with band energies, 3 runs (14 atoms, 24 k-points): from 63 s (bands at 39 k-points) to 3.4 min (bands at 194 k-points) on 16 vCPUs (Intel Xeon), summing to 6.2 min.", "r²SCAN+SOC single point with band energies, 13 runs (14 atoms, 24 k-points): from 2.6 min (bands at 249 k-points) to 11 min (bands at 250 k-points) on 16 vCPUs (Intel Xeon), summing to 87 min.", "BoltzTraP2, band interpolation and Boltzmann transport, 3 runs (14 atoms, 26 bands): from 44 s (1,797 irreducible k-points) to 4.0 min (3,577 irreducible k-points) on 4 vCPUs (AMD EPYC), summing to 6.2 min.", "BoltzTraP2, band interpolation and search for valleys (14 atoms, 26 bands, 335 irreducible k-points): 5 s on 4 vCPUs (AMD EPYC).", "Together these used 25 vCPU-hours."]}}